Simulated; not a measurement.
{"material": "amorphous Si₆₂B₁₈H₁₅C₅ at 2.402 g/cm³", "nominal_atomic_percent": {"B": 18.0, "C": 5.0, "H": 15.0, "Si": 62.0}, "how_its_cells_were_made": "Learned potentials (NEPs) cooled 6 melts of about 112 atoms (starting temperature 2200 to 2700 K) at 4.8 to 23 K/ps, at the stated density. Of several coolings of each, the amorphous one of lowest energy was annealed by the learned potential PET-MAD. The amorphous ones were 6 from NEP89. VASP, in r²SCAN+rVV10 without spin, then relaxed each glass's atoms at 0 K. Springs hindered gas molecules from forming while it was hot. The density is an input. So fast a quench leaves far more dangling bonds than a real film has, and the composition may really crystallise or unmix.", "remarks": ["Some of these results are doubtful; see the notes after them."], "cell": "Number 3 of 6. One cell's values scatter about the glass's.", "atoms_in_the_cell": {"B": 20, "C": 6, "H": 16, "Si": 68}, "structure": {"method": "A learned potential's quench, last relaxed in r²SCAN+rVV10 by our DFT code.", "cubic_cell_side_angstrom": 11.525, "positions_angstrom": {"B": [[0.62, 3.17, 11.39], [1.51, 10.1, 2.3], [4.23, 4.89, 7.16], [1.26, 9.84, 0.68], [9.09, 9.5, 3.27], [2.85, 8.61, 9.04], [9.81, 2.18, 2.44], [7.0, 7.91, 11.34], [2.35, 2.43, 0.16], [4.19, 11.24, 0.6], [8.88, 0.76, 2.09], [9.43, 3.62, 1.49], [0.71, 2.39, 6.93], [0.8, 2.9, 9.3], [3.16, 3.21, 1.43], [9.8, 6.52, 9.24], [9.25, 1.94, 0.8], [9.57, 10.75, 1.93], [2.98, 10.32, 1.45], [8.69, 1.58, 3.63]], "C": [[3.2, 7.14, 8.69], [2.14, 3.23, 6.65], [2.79, 4.32, 7.65], [0.71, 1.63, 8.39], [1.85, 3.21, 10.41], [0.84, 6.53, 6.75]], "H": [[0.27, 7.41, 7.03], [2.18, 1.24, 0.3], [4.77, 4.27, 6.27], [1.44, 6.75, 5.86], [10.21, 10.1, 2.83], [4.01, 9.38, 8.47], [5.06, 5.08, 8.05], [2.95, 9.01, 10.18], [1.0, 5.73, 9.36], [1.56, 10.4, 11.19], [0.09, 3.82, 8.96], [4.47, 0.76, 1.15], [5.24, 10.59, 0.53], [0.13, 5.74, 6.5], [9.48, 9.75, 4.4], [10.42, 6.01, 8.33]], "Si": [[1.41, 9.79, 8.21], [5.45, 1.55, 6.26], [7.95, 11.08, 10.47], [6.45, 7.82, 7.37], [6.73, 2.37, 8.04], [2.22, 0.46, 8.6], [7.29, 0.99, 0.69], [10.93, 4.56, 0.6], [8.89, 7.73, 0.47], [4.22, 7.07, 7.15], [8.42, 11.03, 6.69], [9.34, 1.2, 5.43], [0.22, 1.54, 3.03], [2.36, 3.83, 4.86], [1.86, 5.91, 8.16], [10.2, 4.71, 4.83], [10.94, 1.51, 11.35], [0.08, 7.06, 2.72], [3.68, 5.62, 4.15], [5.47, 2.04, 3.97], [0.84, 7.82, 0.59], [9.28, 8.37, 8.63], [6.31, 6.17, 10.66], [0.97, 8.89, 3.87], [6.08, 10.9, 6.69], [8.32, 5.2, 9.68], [10.74, 0.82, 9.15], [7.12, 9.76, 3.29], [5.9, 4.97, 1.25], [8.48, 0.82, 8.6], [6.48, 4.06, 3.42], [11.44, 11.29, 1.33], [2.48, 0.15, 3.16], [3.17, 1.56, 6.74], [9.26, 6.88, 5.21], [10.84, 9.99, 9.44], [3.9, 8.6, 1.9], [5.23, 10.33, 8.85], [5.97, 5.94, 4.67], [3.05, 7.84, 3.89], [7.06, 8.99, 9.65], [3.99, 0.34, 10.19], [3.77, 9.0, 5.74], [9.68, 9.01, 6.41], [9.68, 9.92, 0.04], [6.97, 6.63, 2.69], [0.39, 9.94, 5.99], [8.72, 3.69, 3.37], [10.68, 6.62, 11.03], [4.0, 6.15, 10.08], [2.64, 11.18, 5.43], [3.59, 5.1, 1.85], [6.08, 9.02, 5.33], [10.23, 3.13, 6.57], [5.02, 2.43, 9.68], [6.15, 8.51, 1.54], [8.22, 4.08, 7.64], [1.2, 3.34, 1.88], [6.07, 2.88, 0.17], [6.95, 0.54, 3.01], [2.98, 6.9, 0.53], [0.62, 4.91, 3.54], [3.25, 3.97, 9.49], [3.31, 2.33, 3.19], [8.24, 3.62, 11.43], [9.27, 7.51, 2.87], [7.5, 5.96, 6.42], [0.23, 0.93, 5.4]]}}, "density": {"method": "It's an input.", "g_per_cm3": 2.4}, "pressure": {"method": "The static pressure at that density, in r²SCAN+rVV10 by our DFT code.", "known_error": "It was within 1.5 GPa of VASP's in 19 films. It depends on the quench, and isn't a prediction of a deposited film's stress.", "gpa": 1.8}, "thermal_conductivity": {"method": "Calculated by the harmonic theory of Allen and Feldman, in r²SCAN+rVV10 without spin, by our plane-wave PAW DFT code. That relaxed the cell's atoms again at its volume, to 0.003 eV/Å, and found its force constants by perturbation theory, at 500 eV and the k-point (¼, ¼, ¼). They were interpolated to 4×4×4 wavevectors. The long-ranged forces of the Born charges are left out in this cell, where the filled and empty levels at that k-point, which may be a defect's, lie within 0.5 eV, and the levels there are smeared by 0.05 eV. A mode's diffusivity sums its couplings to the others by the heat flux, and we gave that sum's delta function a Gaussian's standard deviation of 1.2 meV, which is four spacings of the lower half of the modes. The modes have Bose–Einstein statistics, and the structure is frozen at every temperature. Anharmonicity, the long free paths of sound waves, any electrons' heat and a film's interfaces are left out.", "known_error": "It failed its check, and can read far too low. For 17 films of silicon nitride, silicon and carbon at room temperature, it gave a median 0.7 of the measured value, and 0.4 to 1.0 for eight in ten. It told them apart no better than one constant does. Hydrogenated silicon came out at a third of the measured value, and a bulk diamond-like carbon at under a tenth. Three carbon films read 0.8 to 1.5 at room temperature, and 0.4 to 0.9 at 100 K.", "cautions": ["Some of these results are doubtful; see the notes after them."], "at_300_k_w_per_m_k": 0.684, "along_x_y_and_z_at_300_k_w_per_m_k": [0.643, 0.717, 0.691], "by_temperature_w_per_m_k": {"100 K": 0.402, "150 K": 0.533, "200 K": 0.609, "250 K": 0.655, "300 K": 0.684, "400 K": 0.716, "500 K": 0.733, "600 K": 0.742}, "notes_on_the_results": {"cautions": ["In this cell, halving or doubling the Gaussian changes the value at 100 K by 14%."]}}, "notes_on_the_results": {"remarks": ["The cells together hold free molecules, which a real film might lose: 1 CH4."]}, "run_times": ["r²SCAN+rVV10 relaxation, perturbation theory and Allen–Feldman sums in our DFT code (110 atoms): 677 s on 16 vCPUs (AMD EPYC)."]}